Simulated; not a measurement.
{"formula": "V6NiAu", "space_group": "Pm-3", "property": "magnetic ordering temperature, exchange couplings and magnons", "method": {"name": "r²SCAN linear response, with a classical Monte Carlo", "program": "The DFT code and UppASD 6.0.2"}, "notes": ["The spins are turned slightly, with all the electrons free to relax, and the energy is mapped on E = −Σ J e·e over pairs of unit vectors, so a positive J favours parallel spins.", "The model leaves out anisotropy, which can hold a collinear order against a small gain.", "The Curie–Weiss temperature is much rougher than an ordering temperature, and can have the wrong sign where couplings compete.", "A coupling's neighbours are the number of such pairs that an atom of its first site has, on average.", "The values leave out spin–orbit coupling.", "The remaining notes are on the crystal's structure and ground state.", "r²SCAN can give a metal moments that are too large, or that the real one lacks, and can choose the wrong order."], "caution": "Some of these results are doubtful; see the notes after them.", "values": {"neel_temperature_K": null, "mean_field_temperature_K": null, "curie_weiss_temperature_K": 46, "model_keeps_the_order": false, "magnon_bandwidth_meV": null, "mean_spins_with_what_they_induce_μB": {"V": 1.12}, "chief_couplings": [{"pair": "V–V", "distance_Å": 2.31, "neighbours": 1, "spins": "opposed", "J_meV": -43.4}, {"pair": "V–V", "distance_Å": 2.46, "neighbours": 1, "spins": "opposed", "J_meV": -42.0}, {"pair": "V–V", "distance_Å": 2.92, "neighbours": 2, "spins": "parallel", "J_meV": -2.9}, {"pair": "V–V", "distance_Å": 2.92, "neighbours": 4, "spins": "opposed", "J_meV": 1.8}, {"pair": "V–V", "distance_Å": 2.92, "neighbours": 2, "spins": "parallel", "J_meV": -0.5}, {"pair": "V–V", "distance_Å": 4.42, "neighbours": 4, "spins": "parallel", "J_meV": 1.9}, {"pair": "V–V", "distance_Å": 4.42, "neighbours": 4, "spins": "opposed", "J_meV": 0.9}, {"pair": "V–V", "distance_Å": 4.5, "neighbours": 8, "spins": "half opposed", "J_meV": {"from": -2.2, "to": -1.1}}, {"pair": "V–V", "distance_Å": 4.77, "neighbours": 2, "spins": "parallel", "J_meV": 4.2}, {"pair": "V–V", "distance_Å": 4.77, "neighbours": 4, "spins": "parallel", "J_meV": 2.1}, {"pair": "V–V", "distance_Å": 5.3, "neighbours": 2, "spins": "opposed", "J_meV": 2.1}, {"pair": "V–V", "distance_Å": 5.3, "neighbours": 1, "spins": "opposed", "J_meV": 1.3}, {"pair": "V–V", "distance_Å": 5.3, "neighbours": 1, "spins": "opposed", "J_meV": 0.8}]}, "structure": {"cell": {"a": 4.769}, "sites": [["V", "6f", 0.242, 0, 0.5], ["Ni", "1a", 0, 0, 0], ["Au", "1b", 0.5, 0.5, 0.5]], "relaxed_in": "r²SCAN", "starting_structure": "a calculated one from the Open Quantum Materials Database"}, "ground_state": {"method": "r²SCAN", "program": "dft", "energy_above_hull_meV_per_atom": 32, "magnetic_order": "antiferromagnetic"}, "notes_on_the_results": {"notes": ["The state that began with all its spins parallel has moments of quite other sizes, and lies 15 meV per spin above this order in r²SCAN, which is far less than in the model. So its spins don't follow the model, and none of these values can be relied on.", "In this calculation it is a metal.", "All of one atom's couplings add up to: V +86.6 meV. In such a sum each counts as positive where it favours this order. The model fades them out between 12 and 24 Å, and each sum is of the faded ones, though the chief couplings are given whole. Pairs that the crystal's symmetry relates have different couplings in this order, which no Heisenberg model on a rigid lattice would give. The couplings are therefore averaged, and then add up to: V +102 meV. In the model, parallel spins lie 45 meV per spin above this order, with the structure held.", "Cooled in UppASD, the model ends in a spiral or canted state, 0.13 meV per spin below this order. That gain is 0.3% of the cooled state's energy. In that state the V–V pairs at 4.50 Å that are opposed in this order have a mean cosine of +0.32, and the V–V pairs at 4.50 Å that are parallel in this order have a mean cosine of −0.31. That is for the averaged couplings. With those that were calculated, a small turn lowers this order's energy markedly, so a canted state or another order may lie lower.", "In a classical Monte Carlo (UppASD) the cooled state orders at 154 K, against 396 K in mean field. Since that state isn't the collinear order that was calculated, neither of its temperatures is given as a value. Couplings from small turns may not hold so far from the calculated order, so they suggest only that turning some spins would lower it. Moments this small change their size as they turn, which the model leaves out, so the temperatures may be wrong by a factor of two or more.", "The response is on a k-mesh of 864 points, with a smearing of 0.1 eV.", "A metal's distant couplings converge slowly. In our test on 142 metals of up to 16 atoms, by the force theorem, a k-mesh 1.5 times as fine, with the couplings faded out by 36 Å, changed the mean-field temperature by a median 1%. It changed those stiffnesses and magnon speeds that we would give as values by a median 3%, and one in ten by over 14%, and it reversed the order's stability against small turns in 9 of the metals."]}, "run_times": {"this_property": ["r²SCAN single point (8 atoms, 128 k-points, spin-polarised, light settings): 12 s on 4 vCPUs (AMD EPYC).", "r²SCAN single point with exchange couplings (8 atoms, 864 k-points, spin-polarised): 15 min on 16 vCPUs (Intel Xeon).", "UppASD, classical Heisenberg Monte Carlo temperature scan with the model's ground state (6 spins and 9,600 couplings per cell, supercells of some thousands of spins): 76 min on 4 vCPUs (AMD EPYC).", "Together these used 9.1 vCPU-hours."]}}